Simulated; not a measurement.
{"formula": "(C6H18N2)Cl2", "space_group": "P-1", "property": "orbital make-up of the electronic states", "method": {"name": "r²SCAN+rVV10, with Löwdin's projections of the states", "program": "our DFT code", "known_error": "In our tests on 61 crystals, our DFT code and VASP agreed within 0.05 eV on a centre and 1 point on a share nine times in ten, but another choice of orbitals often changes a share by 10 to 60% of itself, and typically moves a centre by 0.1 eV, or by 0.3 for an early metal's d and 0.7 for a metal's p."}, "notes": ["Our DFT code projects the states on free atoms' orbitals, made orthogonal by Löwdin's method, and our own script averages over energy, so counts and shares are approximate.", "A shell's centre is the mean energy of the middle 80% of its filled states, over all its element's atoms, and its marks are the means around their 10% and 90% points. Its count includes its share of the bonds, so a formally empty shell has one too.", "What a shell has below the lowest energy that is counted, as in the 2s bands of N, O and F, is left out, so its count can be short.", "Energies are from the valence-band top, and states are counted down to −12 eV. A shell may have gaps between its marks, so its centre is a mean and needn't be a level. Weight in a distant band can pull a mark far out, and the centre too.", "The shares of the highest filled and the lowest empty state are means over any states that are degenerate with them. Those within 0.3 eV can differ, since a flatter band nearby can outweigh that state.", "The remaining notes are on the crystal's structure and ground state.", "In a crystal of molecules, the gap in r²SCAN+rVV10 was typically 35 to 45% narrower than by G₀W₀ in our tests."], "caution": "Some of these results are doubtful; see the notes after them.", "structure": {"cell": {"a": 5.372, "b": 6.463, "c": 7.212, "alpha": 80.19, "beta": 86.96, "gamma": 73.03}, "sites": [["C", "2i", -0.084, 0.2032, 0.1399], ["C", "2i", 0.02, 0.1134, 0.4811], ["C", "2i", 0.2306, 0.3483, 0.2665], ["H", "2i", 0.1689, 0.9324, 0.8453], ["H", "2i", 0.0103, 0.2215, 0.0033], ["H", "2i", 0.164, 0.1277, 0.5759], ["H", "2i", 0.0733, 0.495, 0.2832], ["H", "2i", 0.2324, 0.6451, 0.8427], ["H", "2i", 0.1619, 0.759, 0.5033], ["H", "2i", 0.2709, 0.021, 0.2612], ["H", "2i", 0.3759, 0.3157, 0.3755], ["H", "2i", 0.3167, 0.3658, 0.1268], ["N", "2i", 0.1185, 0.1604, 0.2859], ["Cl", "2i", 0.4528, 0.2498, 0.774]], "relaxed_in": "r²SCAN+rVV10", "starting_structure": "a measured one from the Crystallography Open Database"}, "values": {"filled_shells": {"C 2p": {"electrons_per_atom": 3.1, "centre_eV": -4.83, "lower_mark_eV": -7.8, "upper_mark_eV": -3.3}, "H 1s": {"electrons_per_atom": 0.6, "centre_eV": -4.96, "lower_mark_eV": -9.4, "upper_mark_eV": -3.3}, "N 2p": {"electrons_per_atom": 3.0, "centre_eV": -6.36, "lower_mark_eV": -9.8, "upper_mark_eV": -3.0}, "Cl 3p": {"electrons_per_atom": 5.7, "centre_eV": -0.33, "lower_mark_eV": -0.9, "upper_mark_eV": -0.1}}, "shares_within_0.3_eV_of_the_valence_band_top_percent": {"Cl 3p": 92, "C 2p": 4, "N 2p": 2, "H 1s": 1, "the rest": 1}, "shares_within_0.3_eV_of_the_conduction_band_bottom_percent": {"C 2p": 29, "H 1s": 27, "N 2p": 1, "Cl 3p": 1, "the rest": 42}, "shares_of_the_highest_filled_state_percent": {"Cl 3p": 96, "C 2p": 2, "N 2p": 1, "the rest": 1}, "shares_of_the_lowest_empty_state_percent": {"C 2p": 42, "H 1s": 17, "N 2p": 1, "the rest": 40}}, "ground_state": {"method": "r²SCAN+rVV10", "program": "our DFT code", "energy_above_hull_meV_per_atom": 118, "magnetic_order": "none"}, "notes_on_the_results": {"notes": ["The rest of the states lies in shells that aren't named, such as most elements' outer s, or in no orbital, as between the atoms. At the conduction-band bottom it is so large that the named shells are a poor description.", "The remaining notes are on the crystal's structure and ground state.", "The crystal's relaxation moved far from the starting structure.", "Its volume ends 10% smaller and its cell's c ends 11% shorter than in the measured structure from which it began. The calculation leaves out thermal and zero-point expansion.", "Another structure of this formula, in space group P2_1/c, made of separate Cl and C₆H₁₈N₂ groups whose atoms are bonded differently, lies 58 meV per atom below the crystal."]}, "run_times": {"this_property": ["Our DFT code, r²SCAN+rVV10 single point with density of states (28 atoms, 80 k-points, 792-point k-mesh for the density of states): 30 s on 16 vCPUs (AMD EPYC)."]}}